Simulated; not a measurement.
{"series": "A molecule breaks one of a surface atom's bonds (the proton's relay: none; the surface: Si₀.₅Ge₀.₅(100)-(2×1), with one Cl on each dimer atom; the site: 4; the bond: to *Ge (a back bond); the atom's end groups: Cl; the atom's bonds to the solid: 3)", "what_changes": "the etchant", "about": "These values are gathered from the members' own records, and the series may have further members that aren't given here. A pair of members is compared in the methods that have both. The methods disagree on it if two put it in opposite orders, each by more than any stated margin, and it's otherwise too close to tell if one is within that margin. Signs are counted likewise. A percentage is null where the mean size is within the margin. Agreement between methods doesn't show that they're right.", "quantities": [{"quantity": "the reaction energy, in eV", "methods_and_checks": [{"for": ["Cl₂"], "about": "Plane-wave PAW DFT on slabs in VASP 6.6.1, with no zero-point terms. A learned potential proposed the structures, r²SCAN+rVV10 converged them, and any other method is a single point on those. Where 17 saddles from the same search were set against experiments, mostly for small molecules on silicon and metals, r²SCAN+rVV10's energy from the gas was off by 0.38 eV on average (70% of their mean size), and too low in 16. Against seven measured activation energies of eliminations from silanes, halodisilanes and germanes in the gas, r²SCAN+rVV10 with zero-point terms was off by 0.18 eV on average (8%), and missed our mark on the changes between like reactions (0.28 eV off, or about 100% of their mean size). On those molecules ωB97M-V (7%) and CCSD(T) (5%) met our marks. The highest step of one atom's removal didn't predict the measured activation energies of eight whole etches of Si and SiO₂, and missed our mark. Three of those, all by halogens or their atoms, had a stage for which no path to a stable product was found, and the other five were off by 0.8 eV on average (about 80%). These checks, and any counts of repeated searches, are from calculations in our DFT code, another code. The quickest 26 of 28 steps that were searched afresh in both codes had the same sort of outcome, though in one a search found only a part of the path. Their r²SCAN+rVV10 barriers and other energies differed by a mean 0.018 eV (under 2%), and by at most 0.05 eV but for two reaction energies (0.13 and 0.28 eV), whose searches probably found different products. The other 2 weren't compared. RPBE has no dispersion term, so can put a state that dispersion binds, as it does a large adsorbed molecule, far too high. The methods' agreement is therefore also counted without it."}, {"for": ["HCl"], "about": "Plane-wave PAW DFT on slabs in VASP 6.6.1, with no zero-point terms. A learned potential proposed the structures, r²SCAN+rVV10 converged them, and any other method is a single point on those. Where 17 saddles from the same search were set against experiments, mostly for small molecules on silicon and metals, r²SCAN+rVV10's energy from the gas was off by 0.38 eV on average (70% of their mean size), and too low in 16. Against seven measured activation energies of eliminations from silanes, halodisilanes and germanes in the gas, r²SCAN+rVV10 with zero-point terms was off by 0.18 eV on average (8%), and missed our mark on the changes between like reactions (0.28 eV off, or about 100% of their mean size). On those molecules ωB97M-V (7%) and CCSD(T) (5%) met our marks. The highest step of one atom's removal didn't predict the measured activation energies of eight whole etches of Si and SiO₂, and missed our mark. Three of those, all by halogens or their atoms, had a stage for which no path to a stable product was found, and the other five were off by 0.8 eV on average (about 80%). These checks, and any counts of repeated searches, are from calculations in our DFT code, another code. The quickest 26 of 28 steps that were searched afresh in both codes had the same sort of outcome, though in one a search found only a part of the path. Their r²SCAN+rVV10 barriers and other energies differed by a mean 0.018 eV (under 2%), and by at most 0.05 eV but for two reaction energies (0.13 and 0.28 eV), whose searches probably found different products. The other 2 weren't compared. RPBE has no dispersion term, so can put a state that dispersion binds, as it does a large adsorbed molecule, far too high. The methods' agreement is therefore also counted without it. A value “on a cluster” is a hybrid's on the slab, corrected to the named method on a cluster that is cut from it, and so isn't independent of that hybrid's."}], "members": [{"member": "Cl₂", "note": "Its own record lists a doubt. A search for the etchant's first reaction there has a record of its own.", "r²SCAN+rVV10": -1.65, "HSE06-D3(BJ)": -1.5, "rev-vdW-DF2": -1.58, "RPBE": -0.22}, {"member": "HCl", "note": "Its own record lists a doubt. It's to the lowest product found, which is at another bond or site than the path. The path's own is +0.26 eV in r²SCAN+rVV10.", "r²SCAN+rVV10": 0.06, "HSE06-D3(BJ)": 0.15, "rev-vdW-DF2": 0.05, "RPBE": 0.83}], "agreement": {"margin": 0.03, "all methods but RPBE": {"on_each_member's_sign": {"agree": 2, "disagree": 0}, "on_each_pair's_order": {"agree": 1, "disagree": 0}}, "all methods": {"on_each_member's_sign": {"agree": 2, "disagree": 0}, "on_each_pair's_order": {"agree": 1, "disagree": 0}}, "HSE06-D3(BJ) against r²SCAN+rVV10": {"on_each_member's_sign": {"agree": 2, "disagree": 0}, "on_each_pair's_order": {"agree": 1, "disagree": 0}, "mean_difference": 0.12, "mean_absolute_difference_as_percent_of_the_mean_size": 14.0, "mean_absolute_difference_in_changes_between_members_as_percent_of_their_mean_size": 3.5}, "rev-vdW-DF2 against r²SCAN+rVV10": {"on_each_member's_sign": {"agree": 2, "disagree": 0}, "on_each_pair's_order": {"agree": 1, "disagree": 0}, "mean_difference": 0.03, "mean_absolute_difference_as_percent_of_the_mean_size": 4.7, "mean_absolute_difference_in_changes_between_members_as_percent_of_their_mean_size": 4.7}, "RPBE against r²SCAN+rVV10": {"on_each_member's_sign": {"agree": 2, "disagree": 0}, "on_each_pair's_order": {"agree": 1, "disagree": 0}, "mean_difference": 1.1, "mean_absolute_difference_as_percent_of_the_mean_size": 128.7, "mean_absolute_difference_in_changes_between_members_as_percent_of_their_mean_size": 38.6}}}]}